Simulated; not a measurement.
{"formula": "Ba8SrMg2", "space_group": "C2/m", "property": "surface energy and work function", "of": {"face": "(0 1 0)", "termination": "Ba8SrMg2, with Ba8SrMg2 at 3.22 Å beneath it as cut"}, "method": {"name": "r²SCAN on a slab", "program": "dft", "known_error": "In our r²SCAN tests on four faces of Fe and Ni, work functions were 0.25 to 1.0 eV too low, and Fe's mean surface energy matched measurement; other magnets' are untested."}, "notes": ["The slab was started in the crystal's magnetic order, and no other was tried at the face.", "The surface stress is rough: in our test on one face of a metal, it went from 0.8 to 1.9 N/m with the mesh and the thickness.", "The slab is bare and stoichiometric. A learned potential (PET-OMat) chose its cut and starting positions, from which r²SCAN relaxed it, with its middle held. A reconstruction may have been missed, and no other thickness was tried."], "caution": "Some of these results are doubtful; see the notes after them.", "values": {"surface_energy_J_per_m2": 0.31, "work_function_eV": 2.48, "tensile_surface_stress_averaged_over_directions_N_per_m": 0.1, "outer_atoms_move_out_from_slab_middle_A": {"Ba": {"least": -0.07, "greatest": 0.33}, "Mg": -0.27, "Sr": -0.48}}, "structure": {"cell": {"a": 20.601, "b": 6.448, "c": 10.098, "beta": 113.35}, "sites": [["Ba", "4i", 0.1205, 0, 0.4818], ["Ba", "4i", 0.1904, 0, 0.9505], ["Ba", "4i", 0.34, 0, 0.758], ["Ba", "4i", 0.4451, 0, 0.2686], ["Sr", "2a", 0, 0, 0], ["Mg", "4i", 0.2799, 0, 0.3446]], "relaxed_in": "r²SCAN", "starting_structure": "a calculated one from the Alexandria database", "slab": {"atoms": 44, "thickness_A": 12.9, "surface_cell": {"a": 10.1, "b": 19.01, "gamma": 84.2}}}, "ground_state": {"method": "r²SCAN", "program": "dft", "energy_above_hull_meV_per_atom": 48, "magnetic_order": "ferromagnetic", "kind_of_order_is_decided_in_this_method": false}, "notes_on_the_results": {"notes": ["The atoms of so soft a crystal can stay where the learned potential left them, with forces under the limit, so the outer atoms' moves are unsure.", "The cut breaks 11.5 Ba–Ba (3.93 to 4.68 Å), 4.2 Ba–Mg (3.85 to 3.94 Å) and 4.2 Ba–Sr (4.57 to 4.63 Å) bonds per nm², for the two new faces together.", "The remaining notes are on the crystal's structure and ground state.", "The magnetic order is undecided, since the lowest states are too close to rank with confidence. DFT often gives a metal weak moments that the real one lacks, so this one's may not be real."]}, "run_times": {"this_property": ["The learned potential PET-OMat, first guess at the structure, which DFT may not use (11 atoms): 9 s on 4 vCPUs (AMD EPYC).", "The learned potential PET-OMat, screening and relaxations of candidate slabs, 3 runs (at most 96 atoms): from 30 s (1 face) to 4.6 min (19 faces) on 16 vCPUs (AMD EPYC), summing to 5.9 min.", "r²SCAN relaxation in a fixed cell, 3 runs (spin-polarised, cell with vacuum): from 3.9 min (44 atoms, 8 k-points, 5 steps) to 32 min (44 atoms, 12 k-points, 7 steps) on 16 vCPUs, summing to 52 min.", "r²SCAN single point, 6 runs (spin-polarised): from 5.3 min (11 atoms, 360 k-points) to 44 min (44 atoms, 18 k-points, cell with vacuum) on 16 vCPUs, summing to 98 min.", "Together these used 42 vCPU-hours.", "These runs were for 3 cuts of its faces together."]}}